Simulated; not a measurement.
{"formula": "NaSr3TaO6", "space_group": "R-3c", "property": "Seebeck coefficient against doping and temperature", "of": {"carriers": "holes"}, "method": {"name": "Boltzmann equation at a constant relaxation time, on r²SCAN's bands with spin–orbit coupling", "program": "The DFT code and BoltzTraP2 26.3.1", "known_error": "In our only tests with gaps over 1 eV in r²SCAN, on three oxides and TiCoSb, whose gaps reach 2.2 eV, it fell short of all 14 measured coefficients, typically by a third."}, "notes": ["BoltzTraP2 interpolated the bands from 90 k-points that symmetry leaves distinct, and misses further points near the edges by about 3 meV.", "Each mass is that of one parabolic band with as many holes and the same conductivity or Seebeck coefficient.", "The values without an axis are for grains of all orientations side by side.", "While one sign of carrier conducts, the coefficient depends on how the relaxation time changes with energy, and not on its length. The second set of values has scattering in proportion to the density of states, which in doped crystals missed measurements by more, nearly always falling short, and sometimes had the wrong sign.", "Doping only moves the Fermi level in the static crystal's bands, which is crude at 10²¹ per cm³. Phonon drag and polarons are left out, and whether the crystal can be so doped or so heated isn't calculated.", "The remaining notes are on the crystal's structure and ground state.", "In a wide-gap oxide of Ti, V, Nb, Ta, Mo or W, the gap in r²SCAN is typically 0 to 15% below the measured edge of absorption, by our tests."], "caution": "Some of these results are doubtful; see the notes after them.", "values": {"net_doping_per_cm3": [1e+18, 1e+19, 1e+20, 1e+21], "seebeck_coefficient_microvolt_per_K": {"300 K": [740, 542, 344, 154], "600 K": [818, 620, 422, 226], "900 K": [863, 664, 466, 270]}, "seebeck_coefficient_with_scattering_by_density_of_states_microvolt_per_K": {"300 K": [684, 486, 289, 103], "600 K": [773, 575, 377, 183], "900 K": [826, 628, 430, 235]}, "seebeck_coefficient_by_axis_microvolt_per_K": {"a": {"300 K": [743, 545, 348, 157], "600 K": [822, 623, 425, 230], "900 K": [866, 668, 469, 272]}, "c": {"300 K": [736, 537, 340, 148], "600 K": [812, 614, 416, 220], "900 K": [858, 659, 461, 264]}}, "conductivity_over_relaxation_time_1e18_per_ohm_m_s": {"300 K": [0.0062, 0.061, 0.61, 5.2], "600 K": [0.0036, 0.035, 0.35, 3.2], "900 K": [0.0025, 0.025, 0.25, 2.4]}, "conductivity_over_relaxation_time_by_axis_1e18_per_ohm_m_s": {"a": {"300 K": [0.0055, 0.055, 0.55, 4.7], "600 K": [0.0033, 0.033, 0.33, 3.0], "900 K": [0.0024, 0.024, 0.23, 2.2]}, "c": {"300 K": [0.0074, 0.074, 0.72, 6.1], "600 K": [0.0041, 0.041, 0.4, 3.7], "900 K": [0.0028, 0.028, 0.28, 2.6]}}, "fermi_level_below_the_valence_band_top_eV": {"300 K": [-0.17, -0.11, -0.05, 0.02], "600 K": [-0.4, -0.28, -0.16, -0.03], "900 K": [-0.65, -0.47, -0.29, -0.1]}, "conductivity_mass_in_electron_masses": {"300 K": [4.6, 4.6, 4.7, 5.4], "600 K": [7.9, 7.9, 8.0, 8.7], "900 K": [11, 11, 11, 12]}, "seebeck_mass_in_electron_masses": {"300 K": [6.8, 6.8, 6.7, 6.3], "600 K": [6.2, 6.2, 6.2, 6.0], "900 K": [5.8, 5.8, 5.8, 5.7]}, "highest_power_factor_over_relaxation_time_1e10_W_per_m_K2_s": {"300 K": 13, "600 K": 17, "900 K": 17}, "doping_at_that_power_factor_per_cm3": {"300 K": 7e+20, "600 K": 1e+21, "900 K": 1e+21}, "seebeck_coefficient_at_that_power_factor_microvolt_per_K": {"300 K": 181, "600 K": 226, "900 K": 270}, "gap_of_these_bands_eV": 4.38}, "structure": {"cell": {"a": 9.789, "c": 11.582}, "sites": [["Na", "6a", 0, 0, 0.25], ["Sr", "18e", 0.3509, 0, 0.25], ["Ta", "6b", 0, 0, 0], ["O", "36f", 0.0257, 0.1789, 0.4006]], "relaxed_in": "r²SCAN", "starting_structure": "a calculated one from the Materials Project"}, "ground_state": {"method": "r²SCAN", "program": "dft", "energy_above_hull_meV_per_atom": 0, "magnetic_order": "none"}, "notes_on_the_results": {"notes": ["The bands have a gap of 4.38 eV, against a gap of 4.40 eV without spin–orbit coupling.", "Within 0.3 eV of their top, the valence bands have maxima at the zone-boundary point k = (0.5, 0.5, 0) (3 valleys), at a point near k = (0, 0, 1.25) (2 valleys, 0.03 eV lower), at the zone-boundary point k = (0, 1, 0.5) (one valley, 0.04 eV lower), at a point near k = (0, 0, 0.9) (2 valleys, 0.09 eV lower) and further off at other points. Here k is in the reciprocal axes of the conventional cell. Valleys with a barrier of under 15 meV between them count as one.", "The highest power factor is sought among the dopings of 10¹⁷ to 10²¹ per cm³ that give the coefficient the carriers' own sign, and leave the Fermi level within 0.5 eV of the gap. At 600 and 900 K it is still rising at one of those limits."]}, "run_times": {"this_property": ["r²SCAN+SOC single point with band energies, 2 runs (22 atoms, 32 k-points): 19 s (bands at 23 k-points) and 59 s (bands at 99 k-points) on 16 vCPUs (AMD EPYC).", "BoltzTraP2, band interpolation and Boltzmann transport (22 atoms, 24 bands, 90 irreducible k-points): 5 s on 4 vCPUs (Intel Xeon).", "BoltzTraP2, band interpolation and search for valleys (22 atoms, 24 bands, 90 irreducible k-points): 2 s on 4 vCPUs (Intel Xeon).", "Together these used 21 vCPU-minutes."]}}